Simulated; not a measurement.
{"formula": "Ag2GaBO4", "space_group": "I-4", "property": "band gap", "method": {"name": "HSE06, without phonons or spin–orbit coupling, but for the values that name the coupling", "program": "dft", "known_error": "In our tests on 80 compounds of Cu or Ag, HSE06 missed the measured gap by 0.35 eV on average, and was usually too narrow."}, "notes": ["HSE06's band edges were sought on its k-mesh, at points where the ground state's bands lie at or near their edges, and where its own levels pointed to a narrower gap. So a place that symmetry doesn't fix is usually taken from those bands, and is only rough.", "Coordinates of k are in the reciprocal axes of the conventional cell."], "structure": {"cell": {"a": 4.894, "c": 7.507}, "sites": [["Ag", "2a", 0, 0, 0], ["Ag", "2c", 0, 0.5, 0.25], ["Ga", "2b", 0, 0, 0.5], ["B", "2d", 0, 0.5, 0.75], ["O", "8g", 0.1277, 0.2842, 0.6385]], "relaxed_in": "r²SCAN", "starting_structure": "a calculated one from the Alexandria database"}, "values": {"band_gap_eV": 2.07, "gap_type": "indirect", "valence_top_at": "near k = (0.25, 0.66, 0)", "conduction_bottom_at": "Γ", "least_direct_gap_eV": 2.46, "least_direct_gap_at": "Γ", "band_gap_with_spin_orbit_eV": 2.02}, "ground_state": {"method": "r²SCAN", "program": "dft", "energy_above_hull_meV_per_atom": 77, "band_gap_eV": 0.91, "magnetic_order": "none"}, "notes_on_the_results": {"notes": ["The gap with spin–orbit coupling is HSE06's, less the 0.05 eV that the coupling takes from the gap in r²SCAN on this structure."]}, "run_times": {"this_property": ["HSE06 single point with band energies (8 atoms, 6×6×6 k-mesh, bands at 3 k-points): 75 s on 16 vCPUs (Intel Xeon).", "r²SCAN+SOC single point with band energies (8 atoms, 6×6×6 k-mesh, with a search for the band edges over many further k-points): 9 s on 16 vCPUs (AMD EPYC).", "Together these used 22 vCPU-minutes.", "Of these, the runs added for a study of the band edges with spin–orbit coupling (methods run: r²SCAN+SOC) used 2.4 vCPU-minutes.", "A calculation may also rest on runs that weren't added for it."]}}